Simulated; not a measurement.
{"material": "TiNi₃ on AlGaN₂(0001)", "family": "contacts to nitride semiconductors", "design": {"semiconductor": "AlGaN2", "face": "(0001)", "contact": "TiNi3"}, "name": "TiNi₃ on AlGaN₂(0001)", "semiconductor": "AlGaN2", "semiconductor_face": "(0001)", "contact": "TiNi3", "contact_structure": "relaxed from COD 1010452", "contact_space_group": "P6_3/mmc", "spin": "none, so any magnetic order is left out", "terminating_element": null, "segregated_element": null, "method": "Periodic cells of alternating semiconductor and contact, each with two interfaces and its own orientation of the contact, which takes the strain. The learned potential PET-MAD chose each cell's endings and arrangement. Our DFT code then relaxed all but the semiconductor's middle in r²SCAN (PAW, 480 eV). A barrier joins r²SCAN's Fermi level to the bulk's HSE06 band edges through the electrostatic potential in that middle, with spin–orbit coupling in the valence edge. It is the named face's, and the interface energy is the mean of that face's and the opposite one's. The interface energy is against the bulk semiconductor and the strained contact, whose strain energy is the learned potential's, at the chemical potentials given, which are in the middle of any range that is left free, and against the pure element for any added atoms. That with no reservoir has each cell at the potentials that favour it least, of those that the two crystals allow with the difference between the two mixed elements held as given. A relaxation has settled once its forces are under 0.12 eV/Å and the next step promises under 0.03 eV, or once they are under 0.35 eV/Å and two steps have gained under 0.03 eV.", "check_against_measurements": {"summary": "This method failed its comparison with measurements on such contacts. Against published electron barriers of 13 contacts on GaN and AlN, it was 1.16 eV off (root mean square), though studies of n-type and p-type layers differ by more than that among themselves. Within one study, the difference between two contacts was 1.00 eV off, which is worse than the 0.42 eV of predicting none. AlGaN₂, BN, most compounds and interface energies are unchecked. That comparison came before the search was made to favour stoichiometric faces, and a rerun of most of its cases was still worse than predicting none. The calculated gaps of GaN and AlN are 3.15 and 5.61 eV, against a measured 3.43 (Liu et al., MRS Proceedings) and 6.02 (Physical Review B 82, 075208, 2010). So these values are this method's, and aren't known to be a real contact's.", "properties": {}}, "notes": ["with one cell, the barrier is that of the arrangement found, and another search could give a different one", "across this face the ordered alloy is a stack of pure planes, and each face is tried with only three of its four endings, so which parent compound's layer the contact meets, and a surplus of up to a plane, needn't be a preference", "on this polar face the barrier is rough, as the potential's slope in the semiconductor's middle is followed in a straight line to the face", "every interface is clean and at 0 K; the search lets the outer 3 to 4 Å of each crystal mix, which for a reactive metal can take up most or all of the contact, as that may be only 11 Å thick", "the search is short and can miss the lowest arrangement, and the barriers have no image lowering or band bending", "the k-mesh is shifted to leave out the zone's centre, so states at a band's very edge aren't sampled; a negative barrier means that the Fermi level lies in the band, and its size is rough", "VASP supplied the band edges' small steps from the k-mesh to the true extrema, and the spin–orbit shift", "the two mixed elements' chemical potentials differ as the energies of formation of AlN and GaN do, or as nearly as the contact allows", "in choosing the cells, any more or less N than a stoichiometric face has was priced at whichever end of the semiconductor's range of chemical potentials favours it least", "AlGaN₂ is an ordered crystal, which stands for the alloy with equal parts", "the search could add or remove outer atoms, so the element that meets the contact needn't be the one that usually ends this face"], "electron_barrier_eV": 2.36, "hole_barrier_eV": 1.82, "hse06_band_gap_eV": 4.18, "interface_energy_J_per_m2": 1.76, "interface_energy_with_no_reservoir_J_per_m2": 1.97, "values_are": "means over the cells", "cells_without_a_result": 0, "barrier_standard_error_eV": 0.27, "barrier_standard_error_is": "from the 0.27 eV by which such a contact's cells usually scatter", "chemical_potentials_against_the_elements_eV": {"Al": -2.6, "Ga": -0.65, "N": -0.65, "Ti": -0.94, "Ni": -0.31}, "cells": [{"contact_face": "(0001)", "contact_strains_percent": [-4.9, -4.9], "area_angstrom2": 60.0, "formula": "Al28Ga34N63Ni60Ti21", "electron_barrier_eV": 2.36, "hole_barrier_eV": 1.82, "interface_energy_J_per_m2": 1.76, "rough_electron_barrier_at_the_opposite_face_eV": 1.53, "k_mesh": [4, 4, 1], "largest_force_eV_per_angstrom": 0.118, "relaxation_settled": true, "thickest_mixed_layer_angstrom": 0.0, "contact_atoms": 81, "contact_atoms_over_3.6_angstrom_from_the_semiconductors": 60, "structure_from_the_learned_potential": {"lattice_angstrom": [[-1.573, 8.172, 0.0], [-6.291, -5.448, 0.0], [2.582, 4.287, 37.911]], "species": ["Ni", "Ni", "Ni", "Ti", "Ti", "Ti", "Ni", "Ni", "Ni", "Ni", "Ni", "Ni", "Ti", "Ni", "Ti", "Ti", "Ni", "Ni", "Ni", "Ni", "Ni", "N", "N", "N", "N", "N", "N", "N", "Ga", "Ga", "Ga", "Ga", "Ga", "Ga", "Ga", "N", "N", "N", "N", "N", "N", "N", "Al", "Al", "Al", "Al", "Al", "Al", "Al", "N", "N", "N", "N", "N", "N", "N", "Ga", "Ga", "Ga", "Ga", "Ga", "Ga", "Ga", "N", "N", "N", "N", "N", "N", "N", "Al", "Al", "Al", "Al", "Al", "Al", "Al", "N", "N", "N", "N", "N", "N", "N", "Ga", "Ga", "Ga", "Ga", "Ga", "Ga", "Ga", "N", "N", "N", "N", "N", "N", "N", "Al", "Al", "Al", "Al", "Al", "Al", "Al", "N", "N", "N", "N", "N", "N", "N", "Ga", "Ga", "Ga", "Ga", "Ga", "Ga", "Ga", "N", "N", "N", "N", "Al", "N", "N", "N", "Al", "Al", "Al", "Al", "Al", "Al", "N", "N", "N", "N", "N", "N", "N", "Ga", "Ga", "Ga", "Ga", "Ga", "Ga", "Ti", "Ti", "Ni", "Ni", "Ni", "Ni", "Ni", "Ni", "Ni", "Ni", "Ti", "Ni", "Ni", "Ni", "Ni", "Ni", "Ni", "Ni", "Ni", "Ni", "Ni", "Ti", "Ti", "Ti", "Ni", "Ni", "Ni", "Ni", "Ni", "Ni", "Ni", "Ni", "Ni", "Ti", "Ti", "Ti", "Ni", "Ni", "Ni", "Ti", "Ti", "Ti", "Ni", "Ni", "Ni", "Ni", "Ni", "Ni", "Ni", "Ni", "Ni", "Ni", "Ni", "Ni", "Ni", "Ni", "Ni", "Ti", "Ti", "Ti"], "cartesian_positions_angstrom": [[-5.248, 1.136, -14.563], [-5.998, -1.081, -14.551], [-1.247, 6.147, -14.517], [-3.655, -0.657, -14.416], [-2.052, 3.903, -14.407], [-6.769, 2.969, -14.374], [-3.654, 5.714, -14.368], [-1.288, -0.187, -14.372], [-0.514, 2.045, -14.38], [-4.404, -2.91, -14.37], [-2.832, 1.603, -14.387], [-4.43, 3.472, -14.315], [-5.762, -2.244, -12.374], [-6.24, 0.198, -12.474], [-4.432, 1.87, -12.412], [-2.252, 6.501, -12.303], [-3.366, 4.396, -12.346], [-2.664, 0.18, -12.352], [-0.224, 0.679, -12.355], [-1.802, 2.486, -12.337], [-5.712, 4.064, -12.236], [-3.089, 5.475, -10.601], [-4.739, 2.729, -10.574], [-4.75, -2.739, -10.621], [-6.279, -0.012, -10.568], [-3.157, 0.033, -10.499], [-1.613, 8.093, -10.549], [-1.542, 2.74, -10.453], [-4.693, 4.58, -9.902], [-4.702, -0.892, -9.884], [-6.307, 1.801, -9.874], [-1.546, 4.547, -9.852], [-1.629, -0.885, -9.786], [-6.294, -3.688, -9.83], [-3.119, 1.839, -9.807], [-4.713, 4.548, -7.952], [-4.719, -0.914, -7.926], [-6.293, 1.814, -7.92], [-1.568, 4.545, -7.902], [-1.581, -0.914, -7.872], [-6.283, -3.649, -7.896], [-3.149, 1.823, -7.879], [-4.714, -2.724, -7.324], [-6.288, -0.0, -7.317], [-4.727, 2.732, -7.323], [-3.142, 5.438, -7.306], [-1.566, 2.728, -7.307], [-1.567, 8.163, -7.298], [-3.16, 0.001, -7.298], [-4.716, -2.724, -5.443], [-6.289, 0.001, -5.437], [-3.151, 0.001, -5.426], [-4.723, 2.731, -5.442], [-0.0, -0.004, -5.426], [-1.57, 2.725, -5.43], [-3.149, 5.444, -5.432], [-6.289, -3.632, -4.752], [-1.571, 4.542, -4.752], [-4.721, -0.91, -4.751], [-6.289, 1.815, -4.751], [-1.576, -0.909, -4.751], [-3.148, 1.821, -4.754], [-4.721, 4.541, -4.75], [-6.291, -3.632, -2.798], [-1.573, 4.54, -2.798], [-4.718, -0.908, -2.798], [-6.291, 1.816, -2.798], [-1.573, -0.908, -2.798], [-3.145, 1.816, -2.798], [-4.718, 4.54, -2.798], [-4.718, -2.724, -2.226], [-6.291, 0.0, -2.226], [-3.145, 0.0, -2.226], [-4.718, 2.724, -2.226], [0.0, 0.0, -2.226], [-1.573, 2.724, -2.226], [-3.145, 5.448, -2.226], [-4.718, -2.724, -0.334], [-6.291, 0.0, -0.334], [-3.145, 0.0, -0.334], [-4.718, 2.724, -0.334], [0.0, 0.0, -0.334], [-1.573, 2.724, -0.334], [-3.145, 5.448, -0.334], [-6.291, -3.632, 0.334], [-1.573, 4.54, 0.334], [-4.718, -0.908, 0.334], [-6.291, 1.816, 0.334], [-1.573, -0.908, 0.334], [-3.145, 1.816, 0.334], [-4.718, 4.54, 0.334], [-6.291, -3.632, 2.3], [-1.573, 4.54, 2.3], [-4.718, -0.908, 2.3], [-6.291, 1.816, 2.3], [-1.573, -0.908, 2.3], [-3.145, 1.816, 2.3], [-4.718, 4.54, 2.3], [-4.718, -2.724, 2.872], [-6.291, 0.0, 2.872], [-3.145, 0.0, 2.872], [-4.718, 2.724, 2.872], [0.0, 0.0, 2.872], [-1.573, 2.724, 2.872], [-3.145, 5.448, 2.872], [-4.719, -2.723, 4.772], [-6.289, -0.001, 4.772], [-3.153, -0.005, 4.767], [-4.721, 2.734, 4.767], [-0.001, 0.004, 4.772], [-1.566, 2.722, 4.768], [-3.15, 5.447, 4.772], [-6.283, -3.629, 5.44], [-1.574, 4.54, 5.42], [-4.721, -0.915, 5.441], [-6.29, 1.817, 5.421], [-1.575, -0.905, 5.421], [-3.146, 1.817, 5.401], [-4.725, 4.547, 5.44], [-3.145, 1.817, 7.351], [-1.576, 4.534, 7.384], [-6.283, 1.817, 7.385], [-1.577, -0.901, 7.385], [-4.718, -2.724, 8.034], [-6.281, -3.627, 7.424], [-4.727, 4.547, 7.425], [-4.719, -0.919, 7.426], [-1.587, 2.716, 7.932], [-3.146, 0.018, 7.935], [-4.703, 2.717, 7.935], [-7.86, 2.713, 7.952], [-3.137, 5.458, 7.952], [-6.302, 0.004, 7.953], [-1.646, 2.669, 9.838], [-3.16, 0.09, 9.842], [-1.574, 8.139, 9.837], [-4.636, 2.691, 9.841], [-3.119, 5.466, 9.837], [-6.324, 0.018, 9.838], [-4.722, -2.723, 10.016], [-1.617, -0.907, 10.586], [-1.555, 4.503, 10.586], [-6.27, 1.854, 10.588], [-6.352, -3.712, 10.587], [-4.76, -0.817, 10.588], [-4.623, 4.53, 10.588], [-3.146, 1.818, 10.737], [-4.727, -2.728, 12.698], [-1.613, 0.049, 12.867], [-2.397, 4.029, 12.863], [-5.449, 1.361, 12.866], [-7.088, 3.173, 12.823], [-6.299, -0.907, 12.823], [-0.859, 2.234, 12.851], [-3.936, 5.898, 12.82], [-4.666, 3.591, 12.852], [-1.581, 6.352, 12.922], [-3.937, -0.387, 12.856], [-4.998, 4.988, 14.916], [-5.775, -3.631, 14.922], [-4.985, -1.372, 14.921], [-1.862, 1.366, 14.938], [-3.416, 3.152, 14.935], [-4.186, 0.912, 14.942], [-1.845, 7.717, 14.972], [-2.633, 5.441, 14.967], [-6.558, 0.447, 14.971], [-1.054, 3.629, 14.972], [-5.782, 2.72, 14.972], [-2.63, -0.919, 14.975], [-3.704, -1.848, 17.079], [-6.853, 1.788, 17.1], [-2.132, 2.695, 17.089], [-6.0, -2.283, 17.083], [-2.859, 6.792, 17.095], [-4.433, 2.248, 17.09], [-6.052, 4.115, 17.079], [-1.322, 5.024, 17.094], [-2.896, 0.485, 17.097], [-0.547, 0.915, 17.061], [-3.684, 4.514, 17.048], [-5.233, -0.002, 17.062], [-1.842, 1.357, 19.227], [-4.994, 4.988, 19.188], [-6.56, 0.448, 19.222], [-1.049, 3.624, 19.206], [-2.634, -0.909, 19.212], [-5.784, 2.716, 19.21], [-4.987, -1.366, 19.224], [-1.848, 7.714, 19.22], [-3.416, 3.168, 19.194], [-5.777, -3.638, 19.221], [-2.63, 5.443, 19.191], [-4.205, 0.902, 19.227], [-0.792, 2.231, 21.37], [-3.941, 5.872, 21.276], [-5.5, 1.33, 21.366], [-1.555, 0.004, 21.383], [-4.708, 3.648, 21.281], [-6.281, -0.89, 21.367], [-7.116, 3.181, 21.373], [-2.392, 4.091, 21.271], [-3.968, -0.455, 21.379], [-4.743, -2.729, 21.392], [-1.57, 6.364, 21.379], [-3.147, 1.794, 21.38]]}, "structure_relaxed_in_r2scan": {"lattice_angstrom": [[-1.573, 8.172, 0.0], [-6.291, -5.448, 0.0], [2.578, 4.294, 37.882]], "species": ["Ni", "Ni", "Ni", "Ti", "Ti", "Ti", "Ni", "Ni", "Ni", "Ni", "Ni", "Ni", "Ti", "Ni", "Ti", "Ti", "Ni", "Ni", "Ni", "Ni", "Ni", "N", "N", "N", "N", "N", "N", "N", "Ga", "Ga", "Ga", "Ga", "Ga", "Ga", "Ga", "N", "N", "N", "N", "N", "N", "N", "Al", "Al", "Al", "Al", "Al", "Al", "Al", "N", "N", "N", "N", "N", "N", "N", "Ga", "Ga", "Ga", "Ga", "Ga", "Ga", "Ga", "N", "N", "N", "N", "N", "N", "N", "Al", "Al", "Al", "Al", "Al", "Al", "Al", "N", "N", "N", "N", "N", "N", "N", "Ga", "Ga", "Ga", "Ga", "Ga", "Ga", "Ga", "N", "N", "N", "N", "N", "N", "N", "Al", "Al", "Al", "Al", "Al", "Al", "Al", "N", "N", "N", "N", "N", "N", "N", "Ga", "Ga", "Ga", "Ga", "Ga", "Ga", "Ga", "N", "N", "N", "N", "Al", "N", "N", "N", "Al", "Al", "Al", "Al", "Al", "Al", "N", "N", "N", "N", "N", "N", "N", "Ga", "Ga", "Ga", "Ga", "Ga", "Ga", "Ti", "Ti", "Ni", "Ni", "Ni", "Ni", "Ni", "Ni", "Ni", "Ni", "Ti", "Ni", "Ni", "Ni", "Ni", "Ni", "Ni", "Ni", "Ni", "Ni", "Ni", "Ti", "Ti", "Ti", "Ni", "Ni", "Ni", "Ni", "Ni", "Ni", "Ni", "Ni", "Ni", "Ti", "Ti", "Ti", "Ni", "Ni", "Ni", "Ti", "Ti", "Ti", "Ni", "Ni", "Ni", "Ni", "Ni", "Ni", "Ni", "Ni", "Ni", "Ni", "Ni", "Ni", "Ni", "Ni", "Ni", "Ti", "Ti", "Ti"], "cartesian_positions_angstrom": [[-5.234, 1.119, -14.524], [-5.989, -1.09, -14.519], [-1.238, 6.134, -14.489], [-3.649, -0.677, -14.412], [-2.034, 3.895, -14.404], [-6.753, 2.941, -14.392], [-3.651, 5.699, -14.389], [-1.281, -0.196, -14.373], [-0.501, 2.031, -14.382], [-4.393, -2.925, -14.401], [-2.825, 1.588, -14.384], [-4.412, 3.453, -14.33], [-5.737, -2.291, -12.412], [-6.241, 0.178, -12.434], [-4.403, 1.912, -12.429], [-2.327, 6.498, -12.35], [-3.342, 4.41, -12.357], [-2.656, 0.182, -12.331], [-0.201, 0.668, -12.355], [-1.798, 2.478, -12.324], [-5.695, 4.105, -12.27], [-3.095, 5.477, -10.577], [-4.737, 2.72, -10.563], [-4.758, -2.731, -10.604], [-6.281, -0.004, -10.525], [-3.148, 0.024, -10.476], [-1.609, 8.123, -10.518], [-1.562, 2.74, -10.426], [-4.699, 4.58, -9.918], [-4.704, -0.895, -9.895], [-6.309, 1.811, -9.887], [-1.552, 4.551, -9.859], [-1.615, -0.887, -9.795], [-6.304, -3.675, -9.837], [-3.129, 1.833, -9.816], [-4.716, 4.547, -7.94], [-4.719, -0.914, -7.909], [-6.293, 1.817, -7.901], [-1.571, 4.546, -7.882], [-1.578, -0.912, -7.858], [-6.286, -3.642, -7.877], [-3.153, 1.821, -7.864], [-4.715, -2.722, -7.329], [-6.288, 0.001, -7.324], [-4.729, 2.732, -7.328], [-3.144, 5.439, -7.313], [-1.569, 2.729, -7.313], [-1.566, 8.166, -7.304], [-3.16, -0.001, -7.305], [-4.715, -2.725, -5.432], [-6.288, 0.001, -5.426], [-3.149, 0.001, -5.417], [-4.722, 2.73, -5.431], [-0.0, -0.004, -5.415], [-1.57, 2.724, -5.42], [-3.149, 5.444, -5.422], [-6.289, -3.632, -4.759], [-1.571, 4.541, -4.759], [-4.72, -0.91, -4.757], [-6.289, 1.815, -4.757], [-1.576, -0.91, -4.757], [-3.148, 1.82, -4.76], [-4.721, 4.54, -4.754], [-6.291, -3.632, -2.798], [-1.573, 4.54, -2.798], [-4.718, -0.908, -2.798], [-6.291, 1.816, -2.798], [-1.573, -0.908, -2.798], [-3.145, 1.816, -2.798], [-4.718, 4.54, -2.798], [-4.718, -2.724, -2.226], [-6.291, 0.0, -2.226], [-3.145, 0.0, -2.226], [-4.718, 2.724, -2.226], [0.0, 0.0, -2.226], [-1.573, 2.724, -2.226], [-3.145, 5.448, -2.226], [-4.718, -2.724, -0.334], [-6.291, 0.0, -0.334], [-3.145, 0.0, -0.334], [-4.718, 2.724, -0.334], [0.0, 0.0, -0.334], [-1.573, 2.724, -0.334], [-3.145, 5.448, -0.334], [-6.291, -3.632, 0.334], [-1.573, 4.54, 0.334], [-4.718, -0.908, 0.334], [-6.291, 1.816, 0.334], [-1.573, -0.908, 0.334], [-3.145, 1.816, 0.334], [-4.718, 4.54, 0.334], [-6.291, -3.632, 2.3], [-1.573, 4.54, 2.3], [-4.718, -0.908, 2.3], [-6.291, 1.816, 2.3], [-1.573, -0.908, 2.3], [-3.145, 1.816, 2.3], [-4.718, 4.54, 2.3], [-4.718, -2.724, 2.872], [-6.291, 0.0, 2.872], [-3.145, 0.0, 2.872], [-4.718, 2.724, 2.872], [0.0, 0.0, 2.872], [-1.573, 2.724, 2.872], [-3.145, 5.448, 2.872], [-4.72, -2.723, 4.764], [-6.29, -0.001, 4.763], [-3.151, -0.004, 4.758], [-4.721, 2.731, 4.758], [-0.001, 0.004, 4.763], [-1.568, 2.723, 4.758], [-3.15, 5.448, 4.763], [-6.287, -3.629, 5.444], [-1.575, 4.539, 5.429], [-4.72, -0.912, 5.444], [-6.29, 1.817, 5.43], [-1.575, -0.905, 5.429], [-3.147, 1.817, 5.412], [-4.724, 4.545, 5.444], [-3.149, 1.818, 7.353], [-1.579, 4.536, 7.381], [-6.287, 1.819, 7.382], [-1.58, -0.898, 7.382], [-4.721, -2.722, 8.032], [-6.288, -3.626, 7.408], [-4.728, 4.546, 7.407], [-4.721, -0.913, 7.408], [-1.586, 2.719, 7.953], [-3.15, 0.016, 7.956], [-4.71, 2.722, 7.955], [-7.863, 2.718, 7.972], [-3.144, 5.459, 7.969], [-6.303, 0.003, 7.97], [-1.639, 2.68, 9.846], [-3.157, 0.082, 9.849], [-1.574, 8.149, 9.843], [-4.653, 2.697, 9.848], [-3.128, 5.47, 9.838], [-6.322, 0.012, 9.841], [-4.722, -2.721, 9.952], [-1.602, -0.902, 10.632], [-1.57, 4.519, 10.627], [-6.28, 1.839, 10.631], [-6.324, -3.696, 10.629], [-4.768, -0.845, 10.625], [-4.646, 4.554, 10.627], [-3.15, 1.822, 10.687], [-4.724, -2.726, 12.777], [-1.618, 0.057, 12.908], [-2.412, 4.037, 12.889], [-5.455, 1.353, 12.9], [-7.099, 3.171, 12.803], [-6.313, -0.907, 12.804], [-0.883, 2.232, 12.866], [-3.934, 5.904, 12.805], [-4.662, 3.579, 12.859], [-1.579, 6.351, 12.988], [-3.945, -0.378, 12.857], [-4.99, 4.982, 14.911], [-5.781, -3.633, 14.908], [-4.986, -1.367, 14.91], [-1.865, 1.369, 14.963], [-3.416, 3.145, 14.947], [-4.18, 0.916, 14.952], [-1.845, 7.717, 14.99], [-2.633, 5.44, 14.986], [-6.554, 0.449, 14.993], [-1.056, 3.628, 14.96], [-5.782, 2.724, 14.962], [-2.635, -0.915, 14.964], [-3.701, -1.853, 17.064], [-6.855, 1.789, 17.103], [-2.131, 2.697, 17.097], [-5.997, -2.281, 17.067], [-2.86, 6.789, 17.099], [-4.435, 2.249, 17.098], [-6.054, 4.115, 17.065], [-1.318, 5.026, 17.096], [-2.895, 0.483, 17.101], [-0.546, 0.919, 17.057], [-3.682, 4.51, 17.045], [-5.225, -0.002, 17.054], [-1.841, 1.354, 19.221], [-4.993, 4.987, 19.179], [-6.556, 0.45, 19.22], [-1.047, 3.627, 19.188], [-2.63, -0.914, 19.193], [-5.781, 2.72, 19.193], [-4.985, -1.368, 19.205], [-1.844, 7.714, 19.213], [-3.415, 3.169, 19.193], [-5.777, -3.638, 19.207], [-2.625, 5.441, 19.186], [-4.202, 0.901, 19.22], [-0.791, 2.233, 21.337], [-3.935, 5.866, 21.27], [-5.498, 1.325, 21.348], [-1.549, 0.011, 21.35], [-4.704, 3.649, 21.277], [-6.276, -0.89, 21.343], [-7.113, 3.186, 21.338], [-2.389, 4.092, 21.267], [-3.967, -0.456, 21.347], [-4.74, -2.724, 21.371], [-1.571, 6.366, 21.365], [-3.15, 1.796, 21.361]]}}], "notes_on_the_results": {"notes": ["the search could add or remove atoms at the chemical potentials given, as if from a reservoir, and the interface energy includes what that gained; had the two crystals been their only source, with pure elements left over or the alloy's proportions shifted, the same cells would give 1.97 J/m², or less if those elements reacted in turn"]}, "run_times": ["structure search with the learned potential PET-MAD (206 atoms): 1,397 s on 16 vCPUs (AMD EPYC).", "r²SCAN relaxation in our DFT code (206 atoms): 283 s on 16 vCPUs (AMD EPYC).", "r²SCAN single point in our DFT code (206 atoms): 1,879 s on 16 vCPUs (AMD EPYC)."]}